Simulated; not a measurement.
{"formula": "(H3O)2LiTiF6", "space_group": "C2/m", "property": "effective masses", "method": {"name": "r²SCAN+U+rVV10 without spin–orbit coupling or phonons, as the bare bands' conductivity masses, averaged over each edge's carriers at 300 K", "program": "The DFT code and BoltzTraP2 26.3.1"}, "notes": ["A carrier's mass is the harmonic mean over directions.", "The distance to the next band is the least at one k-point, among the states within 0.1 eV of the edge.", "A density-of-states mass is that of one band with both spins which would hold as many carriers.", "The moments are held in their order, which a real crystal may have lost at 300 K. Another order, even of nearly the same energy, can halve or double a heavy mass.", "Values are capped at 50 mₑ. A heavier mass is only rough, and the interpolation's noise can make it far too light.", "These masses can depend strongly on the U, and with the same U two codes differed by a quarter in one of our tests. Real carriers in such a crystal may hop as small polarons, which are left out.", "Coordinates of k are in the reciprocal axes of the conventional cell.", "The remaining notes are on the crystal's structure and ground state.", "In our tests on five chlorides and bromides, the gap in r²SCAN with a U was up to 1.5 eV too narrow. We have tested no fluoride, whose gap may be several eV too narrow.", "r²SCAN+U+rVV10 can choose the wrong magnetic order, or give one to a crystal that really has none.", "A U can give moments to a compound with one d electron that really has none, as it does the metal SrVO₃, and VO₂, whose ions really pair."], "caution": "Some of these results are doubtful; see the notes after them.", "structure": {"cell": {"a": 7.808, "b": 6.871, "c": 5.99, "beta": 112.94}, "sites": [["Li", "2a", 0, 0, 0], ["Ti", "2c", 0, 0, 0.5], ["O", "4i", 0.3225, 0, 0.2174], ["H", "4i", 0.3048, 0, 0.3784], ["H", "8j", 0.1066, 0.375, 0.7883], ["F", "4i", 0.2634, 0, 0.5901], ["F", "8j", 0.0251, 0.1871, 0.7701]], "relaxed_in": "r²SCAN+U+rVV10 (U = 1.4 eV on Ti)", "starting_structure": "a calculated one from the Alexandria database"}, "values": {"electron_mass_mₑ": 47, "electron_masses_by_direction_mₑ": {"at 9° from [10−1]": 40, "along b": 41, "at 8° from [101]": "over 50"}, "electron_density_of_states_mass_mₑ": 12, "effective_density_of_conduction_states_at_300_K_per_cm3": 1.1e+21, "conduction_bottom_at": "zone-boundary point k = (1, 0, −0.5)", "distance_to_the_next_conduction_band_of_its_spin_eV": 0.1, "distance_to_the_conduction_bottom_of_the_other_spin_eV": 0.7, "hole_mass_mₑ": "over 50", "hole_masses_by_direction_mₑ": {"along c": 36, "normal to the bc plane": "over 50", "along b": "over 50"}, "hole_density_of_states_mass_mₑ": 21, "effective_density_of_valence_states_at_300_K_per_cm3": 2.4e+21, "valence_top_at": "zone-boundary point k = (1, 0, −0.5)", "distance_to_the_next_valence_band_of_its_spin_eV": "over 3", "distance_to_the_valence_top_of_the_other_spin_eV": "over 3"}, "ground_state": {"method": "r²SCAN+U+rVV10", "program": "dft", "energy_above_hull_meV_per_atom": 40, "magnetic_order": "ferromagnetic", "kind_of_order_is_decided_in_this_method": false}, "notes_on_the_results": {"notes": ["Electrons, whose edge lies at the zone-boundary point k = (1, 0, −0.5): 40.1 mₑ at 9° from [10−1], 41.3 along b and 65 at 8° from [101], with a harmonic mean of 46.5. Their density-of-states mass, that of one band with both spins which would hold as many carriers as all their valleys do, is 12.4 mₑ. At the edge's own wavevector, the next band of its spin lies 0.17 eV higher. Among the states within 0.1 eV of the edge, that vertical distance falls to about 0.10 eV. The other spin's edge lies about 0.70 eV higher.", "Holes, whose edge lies at the zone-boundary point k = (1, 0, −0.5): 35.7 mₑ along c, 450 normal to the bc plane and 490 along b, with a harmonic mean of 93. Their density-of-states mass, that of one band with both spins which would hold as many carriers as all their valleys do, is 20.9 mₑ. At the edge's own wavevector, the next band of its spin lies 4.48 eV lower. Among the states within 0.1 eV of the edge, that vertical distance falls to about 4.18 eV. The other spin's edge lies about 4.21 eV lower.", "The remaining notes are on the crystal's structure and ground state.", "The crystal's relaxation moved far from the starting structure.", "The magnetic order is undecided, since the lowest states are too close to rank with confidence.", "The gap depends on the order: in r²SCAN+U+rVV10 and on the same k-points, another state, with opposed spins and no net moment, has a gap that is 0.06 eV wider."], "on_the_method": {"known_error": "We have no test on magnets or on bands as narrow as its electrons' and holes', whose masses depend strongly on the functional and the U, and whose real carriers often hop as small polarons."}}, "run_times": {"this_property": ["r²SCAN+U+rVV10 single point with band energies, 4 runs (16 atoms, 288 k-points, spin-polarised): from 8 s (bands at 24 k-points) to 25 s (bands at 320 k-points) on 16 vCPUs (Intel Xeon), summing to 77 s.", "BoltzTraP2, band interpolation and Boltzmann transport (16 atoms, 3 bands, 97 irreducible k-points): 7 s on 4 vCPUs (AMD EPYC).", "Together these used 21 vCPU-minutes."]}}